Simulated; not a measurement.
{"formula": "CaFe4Al8", "space_group": "I4/mmm", "property": "Bader charges", "method": {"name": "r²SCAN, with Bader's analysis of the density", "program": "our DFT code", "known_error": "In our tests on over 100 crystals, our DFT code's and VASP's mean charges of an element differed by 0.01 e in the median, and by about 0.3 e at most, in perchlorates, where our DFT code's match a calculation with all the electrons."}, "notes": ["Sites are numbered by element in the order of the structure's list, and are given only where an element's atoms differ by 0.05 e or more.", "A Bader charge is not an oxidation state: in a salt it's usually smaller, and in an alloy it also counts how the atoms share the space.", "Our own script averages the atoms' charges, and gives any maximum of the density on a bond between two like atoms of a non-metal or metalloid to those atoms.", "Electrons between the atoms, as in an electride, count as an atom's unless the density has a maximum there.", "The remaining notes are on the crystal's structure and ground state.", "r²SCAN can give a metal moments that are too large, or that the real one lacks, and can choose the wrong order."], "values": {"mean_charges_e": {"Ca": 1.28, "Fe": -1.76, "Al": 0.72}, "charges_of_unlike_sites_e": {"Al1": 0.61, "Al2": 0.83}, "mean_basin_volumes_Å3": {"Ca": 12.6, "Fe": 20.2, "Al": 12.4}}, "structure": {"cell": {"a": 8.749, "c": 5.033}, "sites": [["Ca", "2a", 0, 0, 0], ["Fe", "8f", 0.25, 0.25, 0.25], ["Al", "8i", 0.3389, 0, 0], ["Al", "8j", 0.2734, 0.5, 0]], "relaxed_in": "r²SCAN", "starting_structure": "a calculated one from the Materials Project"}, "ground_state": {"method": "r²SCAN", "program": "our DFT code", "energy_above_hull_meV_per_atom": 0, "magnetic_order": "ferromagnetic"}, "run_times": {"this_property": ["Our DFT code, r²SCAN single point with Bader charges (13 atoms, 640 k-points, spin-polarised): 25 s on 16 vCPUs (AMD EPYC)."]}}